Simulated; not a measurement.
{"formula": "Fe2GaAl", "space_group": "P4/mmm", "property": "Bader charges", "method": {"name": "r²SCAN, with Bader's analysis of the density", "program": "our DFT code", "known_error": "In our tests on over 100 crystals, our DFT code's and VASP's mean charges of an element differed by 0.01 e in the median, and by about 0.3 e at most, in perchlorates, where our DFT code's match a calculation with all the electrons."}, "notes": ["Sites are numbered by element in the order of the structure's list, and are given only where an element's atoms differ by 0.05 e or more.", "A Bader charge is not an oxidation state: in a salt it's usually smaller, and in an alloy it also counts how the atoms share the space.", "Our own script averages the atoms' charges, and gives any maximum of the density on a bond between two like atoms of a non-metal or metalloid to those atoms.", "Electrons between the atoms, as in an electride, count as an atom's unless the density has a maximum there.", "The remaining notes are on the crystal's structure and ground state.", "r²SCAN puts the magnetic metals Cr, Fe and Co too low in energy beside many of their compounds, so one that has been made can seem unstable, most of all where that element is among its competing phases.", "r²SCAN can give a metal moments that are too large, or that the real one lacks, and can choose the wrong order."], "structure": {"cell": {"a": 5.226, "c": 7.5}, "sites": [["Fe", "8r", 0.2512, 0.2512, 0.2496], ["Ga", "1a", 0, 0, 0], ["Ga", "1b", 0, 0, 0.5], ["Ga", "2e", 0, 0.5, 0.5], ["Al", "1c", 0.5, 0.5, 0], ["Al", "1d", 0.5, 0.5, 0.5], ["Al", "2f", 0, 0.5, 0]], "relaxed_in": "r²SCAN", "starting_structure": "a calculated one from the Open Quantum Materials Database"}, "values": {"mean_charges_e": {"Fe": -0.39, "Ga": -0.41, "Al": 1.2}, "charges_of_unlike_sites_e": {"Ga1": -0.68, "Ga2": -0.1, "Ga3": -0.43, "Al1": 1.02, "Al2": 1.42, "Al3": 1.17}, "mean_basin_volumes_Å3": {"Fe": 13.9, "Ga": 14.8, "Al": 8.6}}, "ground_state": {"method": "r²SCAN", "program": "our DFT code", "energy_above_hull_meV_per_atom": 5, "magnetic_order": "antiferromagnetic"}, "notes_on_the_results": {"notes": ["The remaining notes are on the crystal's structure and ground state.", "The crystal's relaxation began in space group Pm-3m with 16 atoms in the primitive cell, and didn't keep that symmetry."]}, "run_times": {"this_property": ["Our DFT code, r²SCAN single point with Bader charges (16 atoms, 420 k-points, spin-polarised): 5.7 min on 4 vCPUs (Intel Xeon)."]}}